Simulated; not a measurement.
{"formula": "DyZn12", "space_group": "I4/mmm", "property": "surface energy and work function", "of": {"face": "(1 0 1)", "terminations": ["half a plane of Zn, with Zn at 0.32 Å and 4 Zn at 0.96 Å beneath it as cut", "half a plane of Zn, with DyZn4 at 1.25 Å beneath it as cut"]}, "method": {"name": "r²SCAN on a slab", "program": "our DFT code", "known_error": "In our r²SCAN tests, work functions were 0.2 eV too low on average and up to 0.7 (37 faces of 16 crystals), and five elements' mean surface energies within 21% of measurement; compounds' are untested."}, "notes": ["The surface stress is rough: in our test on one face of a metal, it went from 0.8 to 1.9 N/m with the mesh and the thickness.", "The cut leaves half of one plane on each side, and a face that ends in a whole plane can have very different values.", "The cut breaks 45.1 Zn–Zn (2.55 to 3.13 Å) and 15.8 Dy–Zn (3.10 to 3.35 Å) bonds per nm², for the two new faces together.", "The slab's two sides differ, so its energy and stress are their means, and any pair of numbers is in the order of the terminations.", "The slab is bare and stoichiometric. A learned potential (PET-OMat) chose its cut and starting positions, from which r²SCAN relaxed it, with its middle held. A reconstruction may have been missed, and no other thickness was tried.", "The remaining notes are on the crystal's structure and ground state.", "Dy is calculated as trivalent, with its 4f electrons held in the core, so their moment and levels are left out. Its PAW file is pslibrary's, regenerated with an added f projector that was set by agreement with VASP."], "structure": {"cell": {"a": 8.745, "c": 5.115}, "sites": [["Dy", "2a", 0, 0, 0], ["Zn", "8f", 0.25, 0.25, 0.25], ["Zn", "8i", 0.3544, 0, 0], ["Zn", "8j", 0.2823, 0.5, 0]], "relaxed_in": "r²SCAN", "starting_structure": "a calculated one from the Materials Project", "slab": {"atoms": 78, "thickness_A": 13.2, "surface_cell": {"a": 8.75, "b": 10.13, "gamma": 90.0}}}, "values": {"mean_surface_energy_J_per_m2": 1.11, "work_function_eV": [4.36, 4.06], "mean_tensile_surface_stress_averaged_over_directions_N_per_m": 0.8, "outer_atoms_move_out_from_slab_middle_A": [{"Zn": -0.36}, {"Zn": -0.47}]}, "ground_state": {"method": "r²SCAN", "program": "our DFT code", "energy_above_hull_meV_per_atom": 0, "magnetic_order_without_4f_moments": "none"}, "notes_on_the_results": {"notes": ["Relaxing forms new Zn–Zn bonds of 2.75 Å in place of severed ones.", "Another cut of this face gives 1.08 J/m², as the mean of its two sides."]}, "run_times": {"this_property": ["The learned potential PET-OMat, first guess at the structure, which DFT may not use (13 atoms): 8 s on 4 vCPUs (AMD EPYC).", "The learned potential PET-OMat, screening and relaxations of candidate slabs, 3 runs (at most 112 atoms): from 1.7 min (1 face) to 4.4 min (12 faces) on 16 vCPUs, summing to 7.9 min.", "Our DFT code, r²SCAN relaxation in a fixed cell, 8 runs (cell with vacuum): from 46 s (39 atoms, 36 k-points, 5 steps) to 3.9 min (78 atoms, 20 k-points, 5 steps) on 16 vCPUs, summing to 14 min.", "Our DFT code, r²SCAN single point, 15 runs: from 12 s (13 atoms, 11×11×11 k-mesh) to 4.1 min (39 atoms, 81 k-points, cell with vacuum) on 16 vCPUs, summing to 25 min.", "Together these used 13 vCPU-hours.", "These runs were for 8 cuts of its faces together."]}}